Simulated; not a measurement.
{"formula": "BaPd2In3", "space_group": "Cmcm", "property": "electric field gradients and quadrupole couplings", "method": {"name": "r²SCAN", "program": "our DFT code", "known_error": "In our tests on 74 crystals, 83 quadrupole couplings of various elements lay typically 10% from the measured ones, and within 25% four times in five, though small ones can be far off."}, "notes": ["The gradients are for atoms at rest. Vzz is the tensor's principal value of largest size. A coupling is the size of eQVzz/h, for the isotope's tabulated quadrupole moment Q (Stone, IAEA, INDC(NDS)-0833, 2021). A site's number counts its element's sites in the structure's order.", "Spin–orbit coupling is left out, which can move the gradients at and beside In. In our tests it moved some heavy elements' by next to nothing, and Bi's in Bi₂Se₃ by over half.", "The gradient at Pd is what is left of large parts that cancel. In our repeats of gradients over 0.3 × 10²¹ V/m² that passed our other checks, our DFT code's and VASP's sizes differed by over a quarter at 3 of 36 sites of Pd and 12 of 55 of Pt."], "caution": "Some of these results are doubtful; see the notes after them.", "structure": {"cell": {"a": 11.312, "b": 8.794, "c": 5.83}, "sites": [["Ba", "4c", 0, 0.1514, 0.25], ["Pd", "8e", 0.2945, 0, 0], ["In", "4c", 0, 0.5557, 0.25], ["In", "8g", 0.1918, 0.7786, 0.25]], "relaxed_in": "r²SCAN", "starting_structure": "a calculated one from the Alexandria database"}, "values": {"sites": {"Ba": {"Vzz_1e21_V_per_m2": -9.2, "asymmetry": 0.29, "isotope": "137Ba", "quadrupole_coupling_size_MHz": 52.5, "highest_NQR_line_MHz": 26.6}, "Pd": {"Vzz_1e21_V_per_m2": -4.1, "asymmetry": 0.48, "isotope": "105Pd", "quadrupole_coupling_size_MHz": 65.4, "highest_NQR_line_MHz": 18.8}, "In1": {"Vzz_1e21_V_per_m2": 9.09, "asymmetry": 0.97, "Vzz_axis": "along b", "isotope": "115In", "quadrupole_coupling_size_MHz": 170, "highest_NQR_line_MHz": 26.0}, "In2": {"Vzz_1e21_V_per_m2": -12.2, "asymmetry": 0.52, "Vzz_axis": "at 36° to its shortest bond (to Pd)", "isotope": "115In", "quadrupole_coupling_size_MHz": 228, "highest_NQR_line_MHz": 37.1}}}, "ground_state": {"method": "r²SCAN", "program": "our DFT code", "energy_above_hull_meV_per_atom": 9, "magnetic_order": "none"}, "notes_on_the_results": {"notes": ["By Löwdin's projections, In1's p orbital along the axis of Vzz holds 0.67 electrons, and the two across it 0.75 each on average; In2's p orbital along the axis of Vzz holds 0.79 electrons, and the two across it 0.66 each on average. These counts move charge from anions to cations, so they compare only between sites with like neighbours, and to about 0.03 electron. In our tests an imbalance of under 0.2 electron followed the gradient poorly.", "At Ba and Pd, a coarser mesh of k-points may change the gradient by up to a quarter, or by 0.04 × 10²¹ V/m² where it is small.", "Where the asymmetry is near 1, Vzz's sign and axis say little."]}, "run_times": {"this_property": ["Our DFT code, r²SCAN single point with electric field gradients (12 atoms, 648 k-points): 18 s on 16 vCPUs (AMD EPYC).", "Our DFT code, r²SCAN single point with electric field gradients (12 atoms, 288 k-points): 54 s on 4 vCPUs (AMD EPYC).", "Our DFT code, r²SCAN single point (12 atoms, 288 k-points): 89 s on 4 vCPUs (AMD EPYC).", "Together these used 14 vCPU-minutes."]}}